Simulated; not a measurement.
{"formula": "Cs3Cd2Br7", "space_group": "I4/mmm", "property": "relaxed structure and formation energy", "method": {"name": "r²SCAN+rVV10", "program": "dft"}, "notes": ["A learned potential took the relaxation's first steps, and DFT finished it. No distortion of lower symmetry was looked for, except any that an order of spins or orbitals brings, so the crystal may be unstable against one.", "The hull is built from a list of measured and predicted phases of these elements, in the same method. Most of those were relaxed by a learned potential and then loosely by DFT, which in a few left the potential's cell as it was.", "A label such as Cs1 counts that element's sites, in the structure's order.", "The formation energy is relative to bcc Cs, hcp Cd and solid Br₂.", "Our list of phases has no other structure of this formula, so none was compared.", "The gap of a halide in r²SCAN+rVV10 is typically 25 to 35% too narrow, by our tests."], "values": {"formation_energy_eV_per_atom": -1.584, "energy_above_hull_meV_per_atom": 7, "cohesive_energy_eV_per_atom": 2.86, "band_gap_eV": 2.19, "gap_is_direct": false, "least_direct_gap_eV": 2.52, "density_g_per_cm3": 4.57, "volume_Å3_per_atom": 35.84, "magnetic_order": "none", "dimensions_of_bonding": 3, "is_polar": false, "nearest_neighbours_Å": {"Cd–Br": 2.71, "Cs–Br": 3.58}, "neighbours": {"Cs1": "12 Br (8 at 3.82 and 4 at 3.89 Å) [CsBr₁₂ cuboctahedron]", "Cs2": "9 Br (1 at 3.58, 4 at 3.69 and 4 at 3.91 Å)", "Cd": "6 Br (1 at 2.71, 4 at 2.76 and 1 at 2.80 Å) [CdBr₆ octahedron, angles 87 to 93°]", "Br1": "2 Cd at 2.80 Å (180° apart) and 4 Cs at 3.89 Å", "Br2": "1 Cd at 2.71 Å and 5 Cs (1 at 3.58 and 4 at 3.91 Å)", "Br3": "2 Cd at 2.76 Å (174° apart) and 4 Cs (2 at 3.69 and 2 at 3.82 Å)"}, "lowest_mixture_of_other_formulas": [{"formula": "CsCdBr3", "space_group": "P6_3/mmc", "share_of_atoms": 0.833, "formation_energy_eV_per_atom": -1.498, "structure_is_from": "the Materials Project"}, {"formula": "CsBr", "space_group": "Pm-3m", "share_of_atoms": 0.167, "formation_energy_eV_per_atom": -2.06, "structure_is_from": "the Materials Project"}], "energy_above_that_mixture_meV_per_atom": 7}, "structure": {"cell": {"a": 5.503, "c": 28.408}, "sites": [["Cs", "2a", 0, 0, 0], ["Cs", "4e", 0, 0, 0.1801], ["Cd", "4e", 0, 0, 0.4014], ["Br", "2b", 0, 0, 0.5], ["Br", "4e", 0, 0, 0.306], ["Br", "8g", 0, 0.5, 0.0934]], "relaxed_in": "r²SCAN+rVV10", "before_relaxation": {"source": "a calculated one from the Alexandria database", "space_group": "I4/mmm", "cell": {"a": 5.644, "c": 28.925}, "sites": [["Cs", "2a", 0, 0, 0], ["Cs", "4e", 0, 0, 0.1797], ["Cd", "4e", 0, 0, 0.4014], ["Br", "2b", 0, 0, 0.5], ["Br", "4e", 0, 0, 0.3069], ["Br", "8g", 0, 0.5, 0.0937]]}}, "notes_on_the_results": {"notes": ["Through its 6 Br, Cd shares corners with 5 Cd (Cd–Br–Cd 174 to 180°). That count leaves out Cs.", "The relaxed crystal is itself among the listed phases, one from Alexandria.", "No moments survive from a start with parallel spins.", "The band gap is indirect, from a point near k = (0.42, 0.42, 0) to Γ. The least direct gap lies at Γ. Here k is in the reciprocal axes of the conventional cell."], "on_the_method": {"known_error": "On compounds with a large volume per atom in our tests, it missed measured formation enthalpies by 0.06 eV per atom and volumes by 1.7% on average. Its competing phases and elements may have used any of our builds. Put on one zero, their energies agreed within 0.13 meV per atom in nine of ten, but about one magnetic run in fifty ended in another state."}}, "run_times": {"relaxation_and_ground_state": ["The learned potential PET-MAD, first guess at the structure, which DFT may not use (12 atoms): 11 s on 4 vCPUs (AMD EPYC).", "r²SCAN+rVV10 single point (12 atoms, 25 k-points, spin-polarised): 12 s on 4 vCPUs (AMD EPYC).", "r²SCAN+rVV10 relaxation (12 atoms, 25 k-points, 6 steps): 20 s on 4 vCPUs (AMD EPYC).", "r²SCAN+rVV10 relaxation (12 atoms, 100 k-points, 2 steps): 7 s on 16 vCPUs (AMD EPYC).", "r²SCAN+rVV10 single point with band energies (12 atoms, 25 k-points, bands at 30 k-points): 7 s on 16 vCPUs (AMD EPYC).", "r²SCAN+rVV10 single point with band energies, 2 runs (12 atoms, 25 k-points): 11 s (bands at 10 k-points) and 14 s (bands at 24 k-points) on 4 vCPUs (AMD EPYC).", "Together these used 8.3 vCPU-minutes."]}}